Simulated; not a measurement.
{"formula": "VMnRuGe", "space_group": "F-43m", "property": "orbital make-up of the electronic states", "method": {"name": "r²SCAN, with Löwdin's projections of the states", "program": "our DFT code", "known_error": "In our tests on 61 crystals, our DFT code and VASP agreed within 0.05 eV on a centre and 1 point on a share nine times in ten, but another choice of orbitals often changes a share by 10 to 60% of itself, and typically moves a centre by 0.1 eV, or by 0.3 for an early metal's d and 0.7 for a metal's p."}, "notes": ["Our DFT code projects the states on free atoms' orbitals, made orthogonal by Löwdin's method, and our own script averages over energy, so counts and shares are approximate.", "A shell's centre is the mean energy of the middle 80% of its filled states, over all its element's atoms, and its marks are the means around their 10% and 90% points. Its count includes its share of the bonds, so a formally empty shell has one too.", "Energies are from the Fermi level, and states are counted down to −12 eV, or −17 for V 3d, Ge 4s and Ge 4p. A shell may have gaps between its marks, so its centre is a mean and needn't be a level. Weight in a distant band can pull a mark far out, and the centre too.", "Densities of states are of both spins, and are converged to about 5%, except beside narrow peaks and in dips. Those at the Fermi level are averaged over about 0.1 eV, so beside a steep edge they take in its tail.", "The rest of the states lies in shells that aren't named, such as most elements' outer s, or in no orbital, as between the atoms. Most metals' empty p shells aren't projected on, so their neighbours' counts and shares take in part of that weight."], "structure": {"cell": {"a": 5.85}, "sites": [["V", "4a", 0, 0, 0], ["Mn", "4c", 0.25, 0.25, 0.25], ["Ru", "4d", 0.75, 0.75, 0.75], ["Ge", "4b", 0.5, 0.5, 0.5]], "relaxed_in": "r²SCAN", "starting_structure": "a calculated one from the Open Quantum Materials Database"}, "values": {"filled_shells": {"V 3d": {"electrons_per_atom": 3.8, "centre_eV": -2.84, "lower_mark_eV": -5.3, "upper_mark_eV": -1.4}, "Mn 3d": {"electrons_per_atom": 6.1, "centre_eV": -1.67, "lower_mark_eV": -4.2, "upper_mark_eV": -0.5}, "Ru 4d": {"electrons_per_atom": 7.5, "centre_eV": -3.42, "lower_mark_eV": -5.8, "upper_mark_eV": -1.2}, "Ge 4s": {"electrons_per_atom": 1.3, "centre_eV": -10.47, "lower_mark_eV": -11.4, "upper_mark_eV": -6.0}, "Ge 4p": {"electrons_per_atom": 3.0, "centre_eV": -4.84, "lower_mark_eV": -6.6, "upper_mark_eV": -2.1}}, "states_at_the_fermi_level_per_eV_per_atom": 0.14, "mean_states_per_eV_per_atom_in_ranges_from_the_fermi_level": {"−1.5 to 0 eV": 0.96, "−0.3 to 0 eV": 0.23, "0 to 0.3 eV": 0.14, "0 to 1.5 eV": 1.4}, "shares_at_the_fermi_level_percent": {"V 3d": 47, "Mn 3d": 32, "Ru 4d": 15, "Ge 4p": 2, "the rest": 4}, "states_at_the_fermi_level_per_eV_per_atom_of_its_element": {"V 3d": 0.26, "Mn 3d": 0.18, "Ru 4d": 0.086, "Ge 4s": 0.0, "Ge 4p": 0.01}}, "ground_state": {"method": "r²SCAN", "program": "our DFT code", "energy_above_hull_meV_per_atom": 76, "magnetic_order": "none"}, "notes_on_the_results": {"notes": ["Within 1.5 eV of the Fermi level the density of states, per eV and atom and averaged over about 0.1 eV, is highest (3.21) at +1.15 eV. Within 1.5 eV of the Fermi level it is lowest (0.13) at +0.10 eV."]}, "run_times": {"this_property": ["Our DFT code, r²SCAN single point with density of states (4 atoms, 11×11×11 k-mesh, 19×19×19 k-mesh for the density of states): 20 s on 4 vCPUs (AMD EPYC)."]}}